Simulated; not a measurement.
{"formula": "Li2CuHgF6", "space_group": "P2_1/c", "property": "magnetic ground state among collinear orders", "method": {"name": "r²SCAN+U (U = 3 eV on Cu)", "program": "dft", "known_error": "It can choose the wrong order, or give one to a crystal that really has none, and on three antiferromagnets of divalent Cu in our tests, r²SCAN with a U made the strongest coupling 1.3 to 1.9 times the measured one. Its competing phases and elements may have used any of our builds. Put on one zero, their energies agreed within 0.13 meV per atom in nine of ten, but about one magnetic run in fifty ended in another state."}, "notes": ["The moments are spins alone, and a site's is that within a sphere whose radius is about 0.4 of its atom's shortest bond.", "A label such as F1 counts that element's sites, in the structure's order.", "The values with spin–orbit coupling rest on a further run, with no atom moved and the spins started along c. All the others leave it out.", "In our tests on five chlorides and bromides, the gap in r²SCAN with a U was up to 1.5 eV too narrow. We have tested no fluoride, whose gap may be several eV too narrow."], "caution": "Some of these results are doubtful; see the notes after them.", "values": {"magnetic_order": "antiferromagnetic", "kind_of_order_is_decided_in_this_method": false, "net_moment_μB_per_formula_unit": 0.0, "site_moments_μB": {"Cu": [0.8, -0.8], "F1": [0.05, -0.05], "F2": [0.04, -0.04]}, "with_spin_orbit": {"sizes_of_spin_moments_μB": {"Cu": 0.8}}, "without_it_on_the_same_k_points": {"sizes_of_spin_moments_μB": {"Cu": 0.8}}, "list_of_orders": [{"order": "the ground state's order (spins opposed in all of the Cu–Cu pairs at 5.27 Å, all at 5.31 Å and half at 5.43 Å)", "energy_meV_per_magnetic_atom": -0.5}, {"order": "spins opposed in none of the Cu–Cu pairs at 5.27 Å, all at 5.31 Å and half at 5.43 Å", "energy_meV_per_magnetic_atom": -0.3}, {"order": "spins opposed in all of the Cu–Cu pairs at 5.27 Å, none at 5.31 Å and none at 5.43 Å", "energy_meV_per_magnetic_atom": -0.1}, {"order": "spins opposed in all of the Cu–Cu pairs at 5.27 Å, none at 5.31 Å and half at 5.43 Å", "energy_meV_per_magnetic_atom": -0.1}, {"order": "parallel spins", "energy_meV_per_magnetic_atom": 0}]}, "structure": {"cell": {"a": 5.265, "b": 5.312, "c": 9.473, "beta": 119.97}, "sites": [["Li", "4e", 0.2794, 0.0042, 0.7503], ["Cu", "2a", 0, 0, 0], ["Hg", "2d", 0.5, 0, 0.5], ["F", "4e", 0.0329, 0.1864, 0.4133], ["F", "4e", 0.2438, 0.6385, 0.4217], ["F", "4e", 0.3946, 0.1562, 0.2461]], "relaxed_in": "r²SCAN+U (U = 3 eV on Cu)", "starting_structure": "a calculated one from the Alexandria database"}, "ground_state": {"method": "r²SCAN+U", "program": "dft", "energy_above_hull_meV_per_atom": 46}, "notes_on_the_results": {"notes": ["By their coarse meshes of k-points, the list's energies can be several meV off.", "The lowest orders that were compared lie within 1 meV per magnetic atom of each other, so in this method the crystal would order only below about 10 K, if at all, unless other pairs of spins couple more strongly.", "The magnetic order is undecided, since the lowest states are too close to rank with confidence. One of them has a net moment of 1.0 μB per formula unit, and the values are for another. Spins are opposed in all of the Cu–Cu pairs at 5.27 Å and in all at 5.31 Å. The spins form alternating (1 1 −1) layers, 3.7 Å apart.", "This is the lowest state found from nine collinear starts. The list's distances and energies, per Cu, are from rougher runs with fewer k-points, on the structure relaxed from parallel spins. With the full k-points, and relaxed only where that promised a gain, this state lies 0.5 meV per Cu below parallel spins. Relaxing this order promised next to no gain, so its structure is the one to which the parallel start relaxed. In the rougher runs, an opposed order at 0.0 meV per Cu has a gap in r²SCAN+U that is 0.08 eV wider than parallel spins'. The list leaves out further states, from 0.0 up.", "The electrons with a U may settle in several states, and this is the lowest that a search found in this cell."]}}